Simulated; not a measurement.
{"formula": "C6H8O4", "space_group": "P1", "property": "effective masses", "method": {"name": "r²SCAN+rVV10 without spin–orbit coupling or phonons, as the bare bands' conductivity masses, averaged over each edge's carriers at 300 K", "program": "The DFT code and BoltzTraP2 26.3.1"}, "notes": ["A carrier's mass is the harmonic mean over directions.", "The distance to the next band is the least at one k-point, among the states within 0.1 eV of the edge.", "A density-of-states mass gives the effective density of states at 300 K, and can lie under the conductivity mass where a band isn't parabolic.", "Values are capped at 50 mₑ. A heavier mass is only rough, and the interpolation's noise can make it far too light.", "Coordinates of k are in the reciprocal axes of the conventional cell.", "The remaining notes are on the crystal's structure and ground state.", "In a crystal of molecules, the gap in r²SCAN+rVV10 was typically 35 to 45% narrower than by G₀W₀ in our tests."], "caution": "Some of these results are doubtful; see the notes after them.", "values": {"electron_mass_mₑ": 2.8, "electron_masses_by_direction_mₑ": {"at 22° from the normal to the bc plane": 1.4, "at 19° from b": 3.2, "normal to the ab plane": "over 50"}, "electron_density_of_states_mass_mₑ": 4.3, "effective_density_of_conduction_states_at_300_K_per_cm3": 2.3e+20, "conduction_bottom_at": "Γ", "distance_to_the_next_conduction_band_eV": 2.79, "hole_mass_mₑ": 7.6, "hole_masses_by_direction_mₑ": {"at 21° from a": 3.8, "at 20° from [1−10]": 12, "at 5° from the normal to the ab plane": 22}, "hole_density_of_states_mass_mₑ": 6.8, "effective_density_of_valence_states_at_300_K_per_cm3": 4.4e+20, "valence_top_at": "zone-boundary point k = (0.5, 0, 0.5)", "distance_to_the_next_valence_band_eV": 0.59}, "structure": {"cell": {"a": 4.378, "b": 4.568, "c": 8.14, "alpha": 76.91, "beta": 76.28, "gamma": 83.24}, "sites": [["C", "1a", 0, 0, 0], ["C", "1a", 0.0296, 0.6676, 0.5794], ["C", "1a", 0.1025, 0.7516, 0.1395], ["C", "1a", 0.1661, 0.8727, 0.2879], ["C", "1a", 0.2355, 0.6337, 0.4338], ["C", "1a", 0.8161, 0.9296, 0.5378], ["H", "1a", 0.3434, 0.4577, 0.0101], ["H", "1a", 0.3563, 1.0268, 0.2362], ["H", "1a", 0.3926, 0.1144, 0.8319], ["H", "1a", 0.426, 0.4615, 0.4195], ["H", "1a", 0.7923, 0.131, 0.056], ["H", "1a", 0.9122, 0.5972, 0.1916], ["H", "1a", 0.9359, 0.8963, 0.9052], ["H", "1a", 1.0174, 0.5326, 0.708], ["O", "1a", 0.2377, 0.2045, 0.9173], ["O", "1a", 0.3907, 0.5993, 0.0741], ["O", "1a", 0.599, 0.0491, 0.6287], ["O", "1a", 0.8924, 0.0432, 0.3643]], "relaxed_in": "r²SCAN+rVV10", "starting_structure": "a measured one from the Crystallography Open Database"}, "ground_state": {"method": "r²SCAN+rVV10", "program": "dft", "energy_above_hull_meV_per_atom": 238, "magnetic_order": "none"}, "notes_on_the_results": {"notes": ["Electrons, whose edge lies at Γ: 1.35 mₑ at 22° from the normal to the bc plane, 3.17 at 19° from b and 190 normal to the ab plane, with a harmonic mean of 2.83. Their density-of-states mass, with all bands and valleys, is 4.32 mₑ. At the edge's own wavevector, the next band lies 2.89 eV higher. Among the states within 0.1 eV of the edge, that vertical distance falls to about 2.79 eV.", "The remaining notes are on the crystal's structure and ground state.", "Its volume ends 7% smaller than in the measured structure from which it began. The calculation leaves out thermal and zero-point expansion.", "Another structure of this formula, a measured one (COD 2016736) in space group P2_1/c, made of separate C₆H₈O₄ molecules whose atoms are bonded differently, lies 70 meV per atom below the crystal."], "on_the_method": {"known_error": "We have no test on crystals of molecules or on bands as narrow as its holes', whose masses depend strongly on the functional, and whose real carriers often hop as small polarons."}}, "run_times": {"this_property": ["r²SCAN+rVV10 single point with band energies, 5 runs (18 atoms, 80 k-points): from 5 s (bands at 196 k-points) to 27 s (bands at 320 k-points) on 16 vCPUs, summing to 84 s.", "BoltzTraP2, band interpolation and Boltzmann transport (18 atoms, 2 bands, 518 irreducible k-points): 9 s on 4 vCPUs (Intel Xeon).", "Together these used 23 vCPU-minutes."]}}